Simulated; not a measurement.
{"formula": "Zr4Fe2In5", "space_group": "P2/m", "property": "magnetic moments under pressure", "method": {"name": "r²SCAN, from cells of slightly less and more volume with the shape and atoms relaxed, at 0 K", "program": "dft", "known_error": "In our tests of r²SCAN on three strongly magnetic metals, the net moment's fall with pressure was within 12% of the measured one in two of them, but three times too small in YFe₂, and in 29 crystals whose d ln m/d ln V was 1 or more, another meta-GGA found no magnetic order in half, and typically differed by a factor of two in the rest."}, "notes": ["The remaining notes are on the crystal's structure and ground state.", "r²SCAN puts the magnetic metals Cr, Fe and Co too low in energy beside many of their compounds, so one that has been made can seem unstable, most of all where that element is among its competing phases.", "r²SCAN can give a metal moments that are too large, or that the real one lacks, and can choose the wrong order."], "structure": {"cell": {"a": 7.52, "b": 3.331, "c": 9.073, "beta": 95.14}, "sites": [["Zr", "2m", 0.2946, 0, 0.5626], ["Zr", "2m", 0.317, 0, 0.158], ["Fe", "2n", 0.4265, 0.5, 0.3691], ["In", "1b", 0, 0.5, 0], ["In", "2n", 0.0431, 0.5, 0.3325], ["In", "2n", 0.3439, 0.5, 0.8593]], "relaxed_in": "r²SCAN", "starting_structure": "a calculated one, made by putting other elements into a structure from the Materials Project or the Crystallography Open Database and relaxing it with the learned potential PET-OMat"}, "values": {"log_moment_slope_with_log_volume": 1.88, "hydrostatic_bulk_modulus_GPa": 93.4}, "ground_state": {"method": "r²SCAN", "program": "dft", "energy_above_hull_meV_per_atom": 42, "magnetic_order": "ferromagnetic"}, "notes_on_the_results": {"notes": ["With 2% less and more volume (steps of 0.02 in ln V), and the shape and atoms relaxed, in the same magnetic order, the pressure changes by +1.96 and −1.78 GPa, which is a bulk modulus of 93.4 GPa. Each 1% of volume changes a by 0.35%, b by 0.37% and c by 0.27%, and the angles too.", "The integral of the spin density's size, which is 0.49 μB per atom, changes by −3.80% when squeezed and by +3.73% when stretched, so d ln m/d ln V is 1.88. The net moment changes by −0.043 and +0.047 μB per formula unit."]}, "run_times": {"this_property": ["r²SCAN relaxation in a fixed cell, 7 runs (11 atoms, 400 k-points, spin-polarised): from 28 s (1 step) to 60 s (4 steps) on 16 vCPUs (AMD EPYC), summing to 5.7 min."]}}